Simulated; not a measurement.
{"formula": "TmNi4P2", "space_group": "P4_2/mnm", "property": "plasma frequency and Fermi velocity", "method": {"name": "r²SCAN", "program": "Our DFT code and BoltzTraP2 26.3.1", "known_error": "In our tests on 28 metals, its plasma frequencies missed the measured ones by 13% in the median and were mostly too high, most of all in the magnets Fe and FeSn, at 1.7 and 2.6 times the measured."}, "notes": ["BoltzTraP2 interpolated the bands from 1946 irreducible k-points. The sums over the Fermi surface are at 300 K, without spin–orbit coupling. The plasma frequency is Drude's, unscreened. All electrons are taken to have one mean free path λ, which isn't calculated. Correlations that make electrons heavier are left out.", "The remaining notes are on the crystal's structure and ground state.", "Tm is calculated as trivalent, with its 4f electrons held in the core, so their moment and levels are left out. Its PAW file is pslibrary's, regenerated with an added f projector that was set by agreement with VASP."], "values": {"plasma_frequency_eV": 2.75, "rms_fermi_velocity_1e5_m_per_s": 2.31, "resistivity_times_mean_free_path_1e-16_ohm_m2": 16.7, "lowest_plasma_frequency_eV": 2.54, "highest_plasma_frequency_eV": 3.13, "resistivity_times_mean_free_path_along_best_axis_1e-16_ohm_m2": 13.1, "resistivity_times_mean_free_path_along_worst_axis_1e-16_ohm_m2": 19.5}, "structure": {"cell": {"a": 7.014, "c": 3.551}, "sites": [["Tm", "2a", 0, 0, 0], ["Ni", "8i", 0.1651, 0.5832, 0], ["P", "4f", 0.2795, 0.2795, 0]], "relaxed_in": "r²SCAN", "starting_structure": "a calculated one from the Materials Project"}, "ground_state": {"method": "r²SCAN", "program": "our DFT code", "energy_above_hull_meV_per_atom": 0, "magnetic_order_without_4f_moments": "none"}, "notes_on_the_results": {"notes": ["The plasma frequency is 2.54 eV in the ab plane and 3.13 along c, with a root mean square of 2.75. On their own k-mesh, these sums have 0.68 states per eV and atom at the Fermi level.", "The resistivity times λ is 19.5 × 10⁻¹⁶ Ω m² in the ab plane and 13.1 along c, with a harmonic mean of 16.7."]}, "run_times": {"this_property": ["Our DFT code, r²SCAN single point with band energies (14 atoms, 252 k-points, bands at 54 k-points): 28 s on 4 vCPUs (AMD EPYC).", "Our DFT code, r²SCAN single point with band energies, 10 runs (14 atoms, 252 k-points): from 14 s (bands at 130 k-points) to 31 s (bands at 756 k-points) on 16 vCPUs (AMD EPYC), summing to 3.8 min.", "BoltzTraP2, band interpolation and Boltzmann transport, 5 runs (14 atoms, 8 bands): from 3 s (54 irreducible k-points) to 24 s (1,946 irreducible k-points) on 4 vCPUs (AMD EPYC), summing to 39 s.", "Together these used 66 vCPU-minutes."]}}